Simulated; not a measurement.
{"formula": "NaBaAgH4", "space_group": "P3m1", "property": "effective masses", "method": {"name": "r²SCAN without spin–orbit coupling or phonons, as the bare bands' conductivity masses, averaged over each edge's carriers at 300 K", "program": "The DFT code and BoltzTraP2 26.3.1", "known_error": "In our tests against HSE06 with spin–orbit coupling, r²SCAN's mean masses were 8% off for the electrons of 12 semiconductors and 13% off for the holes of nine, which were mostly too light."}, "notes": ["A carrier's mass is the harmonic mean over directions.", "The distance to the next band is the least at one k-point, among the states within 0.1 eV of the edge.", "Coordinates of k are in the reciprocal axes of the conventional cell.", "The remaining notes are on the crystal's structure and ground state.", "The gap in r²SCAN is typically 20 to 30% too narrow, by our tests."], "values": {"electron_mass_mₑ": 1.0, "electron_masses_by_direction_mₑ": {"in the ab plane": 0.96, "along c": 1.2}, "electron_density_of_states_mass_mₑ": 2.1, "effective_density_of_conduction_states_at_300_K_per_cm3": 7.7e+19, "conduction_bottom_at": "M", "distance_to_the_next_conduction_band_eV": 0.21, "hole_mass_mₑ": 1.3, "hole_masses_by_direction_mₑ": {"in the ab plane": 2.3, "along c": 0.69}, "hole_density_of_states_mass_mₑ": 3.3, "effective_density_of_valence_states_at_300_K_per_cm3": 1.5e+20, "valence_top_at": "near k = (0.06, 0.06, 0)", "distance_to_the_next_valence_band_eV": 0.29}, "structure": {"cell": {"a": 5.72, "c": 7.674}, "sites": [["Na", "1a", 0, 0, 0], ["Na", "1b", "1/3", "2/3", 0.1896], ["Ba", "1a", 0, 0, 0.4818], ["Ba", "1c", "2/3", "1/3", 0.8479], ["Ag", "1b", "1/3", "2/3", 0.7128], ["Ag", "1c", "2/3", "1/3", 0.2794], ["H", "1b", "1/3", "2/3", 0.4818], ["H", "1c", "2/3", "1/3", 0.5099], ["H", "3d", 0.1619, 0.8381, 0.7973], ["H", "3d", 0.8318, 0.1682, 0.1794]], "relaxed_in": "r²SCAN", "starting_structure": "a calculated one, made by putting other elements into a structure from the Materials Project or the Crystallography Open Database and relaxing it with the learned potential PET-OMat"}, "ground_state": {"method": "r²SCAN", "program": "dft", "energy_above_hull_meV_per_atom": 36, "magnetic_order": "none"}, "run_times": {"this_property": ["r²SCAN single point with band energies, 2 runs (14 atoms, 48 k-points): 10 s (bands at 1 k-point) and 13 s (bands at 38 k-points) on 4 vCPUs (Intel Xeon).", "r²SCAN single point with band energies, 4 runs (14 atoms, 48 k-points): from 10 s (bands at 259 k-points) to 18 s (bands at 320 k-points) on 16 vCPUs (Intel Xeon), summing to 59 s.", "BoltzTraP2, band interpolation and Boltzmann transport (14 atoms, 5 bands, 490 irreducible k-points): 6 s on 4 vCPUs (AMD EPYC).", "Together these used 18 vCPU-minutes."]}}